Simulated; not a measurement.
{"formula": "NaLiPo", "space_group": "Pnma", "property": "refractive index and optical absorption", "method": {"name": "r²SCAN+rVV10 by independent particles, moved to HSE06's gap, without excitons, local fields, phonons or spin–orbit coupling", "program": "dft", "known_error": "In our tests on 54 crystals with direct gaps over 1.2 eV, it missed the refractive index measured below the gap by 3% on average, while Abbe numbers were about a quarter too high, and absorption near the edge was often only half the measured."}, "notes": ["If p, d or f levels of Po form a band edge, spin–orbit coupling mixes them, which can shrink the spread between polarisations.", "The onsets share the error of HSE06's gap. We have no test against measurement on compounds of Po or At, and in our tests on 56 of Tl, Pb or Bi, HSE06 without spin–orbit coupling missed the measured gap by 0.5 eV on average, and was usually too wide.", "The remaining notes are on the crystal's structure and ground state.", "Nearly all the compounds of Po from which the hull is built are copies of like elements' compounds, so a missing competing phase is likelier than usual.", "Without spin–orbit coupling, the gap in r²SCAN+rVV10 of a compound of Pb, Bi or Po can be far wider than the real one, as it is in PbTe and Bi₂Te₃.", "With spin–orbit coupling a gap in r²SCAN+rVV10 is usually too narrow, so it needn't be nearer the real one than the gap without."], "caution": "Some of these results are doubtful; see the notes after them.", "values": {"refractive_index_at_long_wavelengths": 2.46, "electronic_permittivity": 6.04, "refractive_index_at_589_nm": 2.82, "refractive_index_at_589_nm_by_polarisation": {"along a": 2.82, "along b": 2.81, "along c": 2.82}, "birefringence_at_long_wavelengths": 0.016, "birefringence_at_589_nm": 0.014, "abbe_number": null, "onset_of_direct_absorption_at_1_per_μm_eV": 2.07, "onset_above_band_gap_eV": 0.12, "onset_of_direct_absorption_at_10_per_μm_eV": 3.25, "direct_absorption_at_589_nm_per_μm": 1.6, "efficiency_of_an_ideal_solar_cell_0.5_μm_thick_by_direct_absorption_percent": 20.6}, "structure": {"cell": {"a": 7.838, "b": 4.685, "c": 8.54}, "sites": [["Na", "4c", 0.0164, 0.25, 0.1855], ["Li", "4c", 0.1418, 0.25, 0.5701], ["Po", "4c", 0.272, 0.25, 0.8909]], "relaxed_in": "r²SCAN+rVV10", "starting_structure": "a guess, made by putting other elements into another crystal's structure, with its cell estimated from like compounds, by learned potentials and a fit to DFT's volumes"}, "ground_state": {"method": "r²SCAN+rVV10", "program": "dft", "energy_above_hull_meV_per_atom": 0, "magnetic_order": "none"}, "notes_on_the_results": {"notes": ["Every transition is moved up by 0.04 eV, which makes the least direct gap 1.95 eV, as in HSE06. That is also its band gap.", "The transition across r²SCAN+rVV10's least direct gap, at Γ, is allowed: its Kane energy 2|p|²/m is 3.99 eV, as a mean over polarisations (12 along a, 0.00 along b and 0.00 along c). Another strong transition lies only 0.12 eV higher, and isn't counted.", "Some polarisation reaches 1 per μm at 1.98 eV, and at 2.09 eV all of them do, a spread of 0.11 eV. By axis, it is first reached at 1.98 eV along a, 2.09 eV along b and 2.09 eV along c.", "Up to 9 eV, the mean ε₂, smoothed by 0.1 eV, has a peak of 12 at 4.1 eV.", "Light of 589 nm lies above the direct gap, so the index there is the real part of a complex one, which we haven't tested and which can change fast with the wavelength. The mean index rises by 0.1691 from 656 to 486 nm, for an Abbe number of 10.7, which doesn't count, since the crystal absorbs at or near those wavelengths.", "Sunlight (AM1.5G) offers 15.8 mA/cm² above the band gap of 1.95 eV, of which a film 500 nm thick on a mirror, with no reflection at its front, absorbs 13.6. With only the radiative loss of a perfect absorber with that gap, a film's efficiency would be 20.6%.", "Spin–orbit coupling, which is left out, narrows the least direct gap by 0.76 eV, and may move the onsets by as much. The absorption at 589 nm could then be much stronger. A solar cell's efficiency could be far from this one."]}, "run_times": {"this_property": ["HSE06 single point with band energies (12 atoms, 45 k-points, bands at 3 k-points): 54 s on 16 vCPUs (Intel Xeon).", "r²SCAN+rVV10 single point with independent-particle optics, 2 runs (12 atoms, 54 k-points): 34 s (1 k-point for the optics, 22 empty bands) and 9.1 min (57 empty bands, k·p interpolation between the k-points) on 4 vCPUs (Intel Xeon).", "Together these used 53 vCPU-minutes."]}}